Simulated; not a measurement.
{"formula": "Ba6Lu2W3O18", "space_group": "R-3m", "property": "lattice thermal conductivity", "of": {"temperature_K": 600}, "method": {"name": "the phonons' Boltzmann equation with three-phonon, four-phonon and isotope scattering, and wave-like tunnelling between branches, on forces from r²SCAN", "program": "The DFT code, phono3py 4.13 and FourPhonon 1.3, with our own scripts for the force constants", "known_error": "In our test of r²SCAN near 300 K on 7 crystals with such strongly damped phonons, it was typically a factor of 1.4 from the measured value, and mostly too low."}, "notes": ["The crystal is taken as perfectly ordered, and any mixing of its elements on one kind of site, as in a solid solution, would usually lower the conductivity, and greatly if their masses differ widely.", "The conductivity is a mean over directions, for the perfect lattice as it is at 0 K, whether or not that survives to this temperature.", "The force constants were fitted to the forces in 50 randomly displaced supercells, with Born charges found by perturbation theory with r²SCAN.", "The strongest bonds set the cubic forces' share, which says little of a loosely held atom.", "The carriers' medians are weighted by the heat that each mode carries, and that of the free path needn't be the product of the other two. These medians follow whichever modes still carry the heat, so more scattering can raise them.", "Branches are counted from the lowest at each wavevector.", "The phonons' mesh has 243 wavevectors, and a listed mode's share of the heat is that of all its equivalent wavevectors together. The modes nearest Γ also stand for the longer waves that the mesh misses, so their shares, and those of the lowest frequencies, depend on the mesh. The four-phonon rates are sampled at random, so the lifetime and share of a mode that is scattered mostly that way can be far off.", "Tunnelling between branches is in the conductivity, and is left out of the shares of the heat and of the medians.", "An element's sites are numbered in the order in which the structure lists them.", "Wavevectors q are in the reciprocal axes of the conventional cell.", "The values leave out spin–orbit coupling.", "The remaining notes are on the crystal's structure and ground state.", "In a wide-gap oxide of Ti, V, Nb, Ta, Mo or W, the gap in r²SCAN is typically 0 to 15% below the measured edge of absorption, by our tests.", "With spin–orbit coupling a gap in r²SCAN is usually too narrow, so it needn't be nearer the real one than the gap without."], "caution": "Some of these results are doubtful; see the notes after them.", "structure": {"cell": {"a": 5.856, "c": 42.671}, "sites": [["Ba", "6c", 0, 0, 0.0876], ["Ba", "6c", 0, 0, 0.1875], ["Ba", "6c", 0, 0, 0.3636], ["Lu", "6c", 0, 0, 0.2753], ["W", "3a", 0, 0, 0], ["W", "6c", 0, 0, 0.4486], ["O", "18h", 0.155, 0.845, 0.418], ["O", "18h", 0.1559, 0.8441, 0.9742], ["O", "18h", 0.1582, 0.8418, 0.5304]], "relaxed_in": "r²SCAN", "starting_structure": "a calculated one from the Materials Project"}, "values": {"conductivity_W_per_m_K": 1.5, "conductivity_by_axis_W_per_m_K": {"a": 1.7, "b": 1.7, "c": 1.2}, "isotopically_pure_conductivity_W_per_m_K": 1.5, "conductivity_in_100_nm_grains_W_per_m_K": 1.4, "conductivity_by_axis_within_one_100_nm_grain_W_per_m_K": {"a": 1.6, "b": 1.6, "c": 1.1}, "frequency_below_which_heat_is_carried_in_100_nm_grains_cm-1": {"50%": 65, "90%": 311}, "percent_of_heat_by_the_lowest_three_branches_in_100_nm_grains": 42, "lattice_thermal_diffusivity_mm2_per_s": 0.58, "isochoric_heat_capacity_MJ_per_m3_K": 2.67, "heat_carriers": {"median_free_path_nm": 6.5, "median_speed_km_per_s": 2.3, "median_lifetime_ps": 2.7, "percent_of_heat_capacity_that_carries_half_the_heat": 0.92}, "frequency_below_which_heat_is_carried_cm-1": {"50%": 54, "90%": 296}, "percent_of_heat_by_frequency_cm-1": {"0 to 50": 44, "50 to 100": 27, "100 to 150": 11, "150 to 200": 4, "200 to 250": 2, "250 to 300": 3, "300 to 350": 3, "350 to 400": 3, "over 400": 3}, "percent_of_heat_by_branch": {"1": 16, "2": 18, "3": 15, "4": 6, "5": 6, "6": 3, "7 to 87": 37}, "modes_that_carry_the_most_heat": [{"branch": 3, "at": "q = (1/9, 0, 0)", "equivalent_wavevectors": 6, "frequency_cm-1": 39, "speed_km_per_s": 5.2, "lifetime_ps": 6.9, "percent_of_heat": 8.1}, {"branch": 2, "at": "q = (1/9, 0, 0)", "equivalent_wavevectors": 6, "frequency_cm-1": 22, "speed_km_per_s": 2.9, "lifetime_ps": 13, "percent_of_heat": 4.7}, {"branch": 1, "at": "q = (1/9, 0, 0)", "equivalent_wavevectors": 6, "frequency_cm-1": 21, "speed_km_per_s": 3.0, "lifetime_ps": 11, "percent_of_heat": 4.4}, {"branch": 3, "at": "q = (0, 0, 1)", "equivalent_wavevectors": 2, "frequency_cm-1": 38, "speed_km_per_s": 4.5, "lifetime_ps": 10, "percent_of_heat": 3.9}, {"branch": 2, "at": "q = (0, 1/9, 1)", "equivalent_wavevectors": 6, "frequency_cm-1": 31, "speed_km_per_s": 2.6, "lifetime_ps": 9.2, "percent_of_heat": 2.6}, {"branch": 1, "at": "q = (1/9, 0, 1)", "equivalent_wavevectors": 6, "frequency_cm-1": 30, "speed_km_per_s": 2.5, "lifetime_ps": 9.4, "percent_of_heat": 2.6}, {"branch": 5, "at": "q = (0, 1/9, 1)", "equivalent_wavevectors": 6, "frequency_cm-1": 54, "speed_km_per_s": 3.9, "lifetime_ps": 3.1, "percent_of_heat": 2.0}, {"branch": 2, "at": "q = (1/9, 0, 1)", "equivalent_wavevectors": 6, "frequency_cm-1": 31, "speed_km_per_s": 2.8, "lifetime_ps": 6.1, "percent_of_heat": 2.0}], "heat_capacity_weighted_anharmonic_linewidth_percent_of_frequency": 5.4, "cubic_forces_at_classical_thermal_displacements_percent_of_harmonic": 22, "four_phonon_percent_of_heat_carrying_phonons_scattering": 19, "tunnelling_percent_of_conductivity": 40}, "ground_state": {"method": "r²SCAN", "program": "dft", "energy_above_hull_meV_per_atom": 0, "magnetic_order": "none"}, "notes_on_the_results": {"notes": ["The conductivity would be 16% higher without four-phonon scattering, and unchanged in the relaxation-time approximation.", "Our own correction for the longest sound waves, which phono3py's mesh samples poorly, gives 9% of the conductivity.", "The grains' walls are taken to scatter every phonon. The conductivity in grains includes 0.61 W/(m K) of tunnelling, which was calculated again with the walls' scattering added to the modes' widths. The values by axis within one grain include tunnelling.", "Tunnelling isn't calculated again for the mean values without four-phonon scattering and with one isotope of each element, but is held at 0.61 W/(m K).", "By the fitted force constants, the lowest optical mode at Γ is 58 cm⁻¹, moving the atoms mostly perpendicular to c, with 44% of its kinetic energy on Ba (30% on Ba1 and 10% on Ba3), 24% on W (24% on W2), 20% on Lu and 12% on O; and the lowest mode of the waves that double the cell, at q = (0, 0, 3/2), is 26 cm⁻¹, moving the atoms mostly perpendicular to c, with 36% of its kinetic energy on Ba (22% on Ba3 and 13% on Ba1), 26% on W (13% on W1 and 12% on W2), 22% on Lu and 16% on O. Under 40 cm⁻¹ the fit can be off by tens of cm⁻¹, and can hide a weak instability. A mode can be low because its atoms are heavy, so these shares needn't show which atom is held most loosely.", "At 600 K its phonons are strongly damped. Heat then also shifts their frequencies, which is left out, and can change the value by a third or more.", "A separate calculation of its harmonic spectrum, by frozen waves, found no imaginary mode at its own wavevectors."]}, "run_times": {"this_property": ["Drawing of randomly displaced supercells: 2 s on 4 vCPUs (AMD EPYC).", "r²SCAN single point, 54 runs: from 10 s (87 atoms, 3 k-points) to 51 s (145 atoms, 6 k-points) on 16 vCPUs, summing to 22 min.", "r²SCAN DFPT permittivity and Born charges with their ground state (29 atoms, 25 k-points, further k-points of its own for the field's response): 44 s on 16 vCPUs (AMD EPYC).", "phono3py and FourPhonon, phonon Boltzmann transport with three-phonon scattering and randomly sampled four-phonon processes, after a fit of force constants to given forces (29 atoms, 243 three-phonon q-points): 7.2 min on 16 vCPUs (AMD EPYC).", "Together these used 8.0 vCPU-hours."]}}